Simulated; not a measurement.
{"formula": "Sc4MgIn3", "space_group": "Pmma", "property": "orbital make-up of the electronic states", "method": {"name": "r²SCAN, with Löwdin's projections of the states", "program": "our DFT code", "known_error": "In our tests on 61 crystals, our DFT code and VASP agreed within 0.05 eV on a centre and 1 point on a share nine times in ten, but another choice of orbitals often changes a share by 10 to 60% of itself, and typically moves a centre by 0.1 eV, or by 0.3 for an early metal's d and 0.7 for a metal's p."}, "notes": ["Our DFT code projects the states on free atoms' orbitals, made orthogonal by Löwdin's method, and our own script averages over energy, so counts and shares are approximate.", "A shell's centre is the mean energy of the middle 80% of its filled states, over all its element's atoms, and its marks are the means around their 10% and 90% points. Its count includes its share of the bonds, so a formally empty shell has one too.", "Energies are from the Fermi level, and states are counted down to −17 eV. A shell may have gaps between its marks, so its centre is a mean and needn't be a level. Weight in a distant band can pull a mark far out, and the centre too.", "Densities of states are of both spins, and are converged to about 5%, except beside narrow peaks and in dips. Those at the Fermi level are averaged over about 0.1 eV, so beside a steep edge they take in its tail.", "The rest of the states lies in shells that aren't named, such as most elements' outer s, or in no orbital, as between the atoms. Most metals' empty p shells aren't projected on, so their neighbours' counts and shares take in part of that weight.", "The d shell of Sc is wide enough to take in part of the neighbours' states, so its weight in the filled states and at the Fermi level can be too high.", "These states are calculated without spin–orbit coupling, which would split In 5p."], "caution": "The crystal's structure or ground state is in some doubt; see the notes after the results.", "values": {"filled_shells": {"Sc 3d": {"electrons_per_atom": 1.9, "centre_eV": -1.27, "lower_mark_eV": -4.1, "upper_mark_eV": -0.2}, "In 5s": {"electrons_per_atom": 1.2, "centre_eV": -5.88, "lower_mark_eV": -7.7, "upper_mark_eV": -2.8}, "In 5p": {"electrons_per_atom": 2.7, "centre_eV": -2.34, "lower_mark_eV": -5.5, "upper_mark_eV": -0.7}}, "states_at_the_fermi_level_per_eV_per_atom": 0.49, "mean_states_per_eV_per_atom_in_ranges_from_the_fermi_level": {"−1.5 to 0 eV": 0.69, "−0.3 to 0 eV": 0.75, "0 to 0.3 eV": 0.46, "0 to 1.5 eV": 0.84}, "shares_at_the_fermi_level_percent": {"Sc 3d": 77, "In 5p": 13, "In 5s": 1, "the rest": 9}, "states_at_the_fermi_level_per_eV_per_atom_of_its_element": {"Sc 3d": 0.75, "In 5s": 0.009, "In 5p": 0.17}}, "structure": {"cell": {"a": 10.328, "b": 6.468, "c": 5.355}, "sites": [["Sc", "4g", 0, 0.2512, 0], ["Sc", "4k", 0.25, 0.2521, 0.3773], ["Mg", "2c", 0, 0, 0.5], ["In", "2d", 0, 0.5, 0.5], ["In", "2e", 0.25, 0, 0.8689], ["In", "2f", 0.25, 0.5, 0.8742]], "relaxed_in": "r²SCAN", "starting_structure": "a calculated one from the Alexandria database"}, "ground_state": {"method": "r²SCAN", "program": "our DFT code", "energy_above_hull_meV_per_atom": 25, "magnetic_order": "antiferromagnetic"}, "notes_on_the_results": {"notes": ["Within 1.5 eV of the Fermi level the density of states, per eV and atom and averaged over about 0.1 eV, is highest (1.27) at the upper end of that range. Within 1.5 eV of the Fermi level it is lowest (0.43) at +0.10 eV.", "The remaining notes are on the crystal's structure and ground state.", "DFT often gives a metal weak moments that the real one lacks, so this one's may not be real."]}, "run_times": {"this_property": ["Our DFT code, r²SCAN single point with density of states (32 atoms, 96 k-points, 420-point k-mesh for the density of states, spin-polarised): 10 min on 16 vCPUs (AMD EPYC)."]}}